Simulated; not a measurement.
{"formula": "Ca2ZrVO6", "space_group": "C2/m", "property": "magnetic ground state among collinear orders", "method": {"name": "r²SCAN+U (U = 1 eV on V)", "program": "dft", "known_error": "On oxides and halides with a U in our tests, it told rightly whether a magnet has a net moment or is an antiferromagnet in 158 of 184, missed measured ordered moments by 0.3 μB on average, and gave an order to 10 of 11 that really have none. Its competing phases and elements may have used any of our builds. Put on one zero, their energies agreed within 0.13 meV per atom in nine of ten, but about one magnetic run in fifty ended in another state."}, "notes": ["The moments are spins alone, and a site's is that within a sphere whose radius is about 0.4 of its atom's shortest bond.", "A label such as O1 counts that element's sites, in the structure's order.", "A U can give moments to a compound with one d electron that really has none, as it does the metal SrVO₃, and VO₂, whose ions really pair."], "caution": "Some of these results are doubtful; see the notes after them.", "values": {"magnetic_order": "antiferromagnetic", "kind_of_order_is_decided_in_this_method": true, "net_moment_μB_per_formula_unit": 0.0, "site_moments_μB": {"V": [0.78, -0.78], "O1": [0.03, -0.03]}, "list_of_orders": [{"order": "the ground state's order (spins opposed in half of the V–V pairs at 5.49 Å, half at 5.52 Å and all at 5.56 Å)", "energy_meV_per_magnetic_atom": -6.7}, {"order": "spins opposed in half of the V–V pairs at 5.49 Å, half at 5.52 Å and none at 5.56 Å", "energy_meV_per_magnetic_atom": -4.7}, {"order": "spins opposed in none of the V–V pairs at 5.49 Å, all at 5.52 Å and all at 5.56 Å", "energy_meV_per_magnetic_atom": -2.4}, {"order": "spins opposed in all of the V–V pairs at 5.49 Å, none at 5.52 Å and all at 5.56 Å", "energy_meV_per_magnetic_atom": -1.7}, {"order": "parallel spins", "energy_meV_per_magnetic_atom": 0}]}, "structure": {"cell": {"a": 9.452, "b": 5.589, "c": 5.56, "beta": 125.61}, "sites": [["Ca", "4i", 0.2485, 0, 0.7282], ["Zr", "2a", 0, 0, 0], ["V", "2d", 0, 0.5, 0.5], ["O", "4i", 0.2656, 0, 0.1681], ["O", "8j", 0.0545, 0.2556, 0.3117]], "relaxed_in": "r²SCAN+U (U = 1 eV on V)", "starting_structure": "a calculated one from the Alexandria database"}, "ground_state": {"method": "r²SCAN+U", "program": "dft", "energy_above_hull_meV_per_atom": 40}, "notes_on_the_results": {"notes": ["By their coarse meshes of k-points, the list's energies can be several meV off.", "Spins are opposed in half of the V–V pairs at 5.49 Å and in half at 5.52 Å. The spins form alternating (1 1 −1) layers, 3.9 Å apart.", "This is the lowest state found from seven collinear starts. The list's distances and energies, per V, are from rougher runs with fewer k-points, on the structure relaxed from parallel spins. With the full k-points, and relaxed only where that promised a gain, this state lies 6.7 meV per V below parallel spins. Relaxing this order promised next to no gain, so its structure is the one to which the parallel start relaxed. The list leaves out further states, from +1.3 up.", "The electrons with a U may settle in several states, and this is the lowest that a search found in this cell."]}}